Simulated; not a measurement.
{"formula": "BiCoSe", "space_group": "P2_13", "property": "self-trapping of a carrier as a small polaron", "of": {"carrier": "electron"}, "method": {"name": "r²SCAN supercell at one k-point, searched from several distortions in PBEsol, with the carrier's self-interaction avoided by taking its energy from an orbital of the distorted, neutral cell and its forces from a run with a twentieth of it", "program": "VASP 6.6.1, with our DFT code for the permittivities", "known_error": "In 34 cases in oxides and halides, of which only three were free holes, it agreed with measurement on whether a carrier traps itself."}, "notes": ["The values leave out spin–orbit coupling.", "The remaining notes are on the crystal's structure and ground state.", "Without spin–orbit coupling, the gap in r²SCAN of a compound of Pb, Bi or Po can be far wider than the real one, as it is in PbTe and Bi₂Te₃.", "With spin–orbit coupling a gap in r²SCAN is usually too narrow, so it needn't be nearer the real one than the gap without.", "r²SCAN puts the magnetic metals Cr, Fe and Co too low in energy beside many of their compounds, so this crystal's energy above the hull may be too high."], "caution": "The crystal's structure or ground state is in some doubt; see the notes after the results.", "values": {"trapping_energy_eV": 0.0}, "structure": {"cell": {"a": 6.133}, "sites": [["Bi", "4a", 0.3658, 0.3658, 0.3658], ["Co", "4a", 0.0172, 0.0172, 0.0172], ["Se", "4a", 0.6257, 0.6257, 0.6257]], "relaxed_in": "r²SCAN", "starting_structure": "a calculated one from the Alexandria database"}, "ground_state": {"method": "r²SCAN", "program": "our DFT code", "energy_above_hull_meV_per_atom": 115, "magnetic_order": "none"}, "notes_on_the_results": {"notes": ["The supercell has 48 atoms, and its images lie 10.6 Å apart. In that cell, at one mean-value k-point, away from Γ, VASP relaxed four starting distortions with PBEsol, in which none bound the electron, and then the likeliest of them with r²SCAN. In r²SCAN, at that k-point, the undistorted cell's lowest empty orbital is 87% on Co, 6% on Se and 6% on Bi, counting only what lies within spheres about the atoms, which would miss much of it if it is s-like.", "No self-trapped electron was found. From the likeliest starting structure it spread too far to count as localised in both functionals, even when the forces that it exerts on the atoms were artificially increased. So the trapping energy is given as 0. A large polaron, wider than the cell, isn't ruled out.", "A starting distortion around a single atom was calculated for Co and Bi, and for no other element. Co is kept low-spin, though an electron may really make it high-spin.", "The remaining notes are on the crystal's structure and ground state.", "Learned potentials relaxed some other structures of this formula and put them higher, and DFT didn't calculate them, so one may still be lower."]}, "run_times": {"this_property": ["Our DFT code, r²SCAN DFPT permittivity and Born charges with their ground state (12 atoms, 32 k-points): 28 min on 4 vCPUs (Intel Xeon).", "Our DFT code, r²SCAN DFPT Γ-point phonons with their ground state (12 atoms, 32 k-points): 23 min on 16 vCPUs (Intel Xeon)."]}}